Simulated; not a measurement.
{"fragment": "SiHCl2", "formula": "SiHCl2", "covered_by": "Cl*, 14 in the cell, or 9.2 a nm²", "face": "TaSi₂(10-12)", "about": "Part of a network of reactions for the thermal atomic layer deposition of TaSi2 on itself. The slab was cut from the crystal at rev-vdW-DF2's lattice (a = 4.800, c = 6.586 Å), and is 7.6 Å thick, with its lowest 52% of atoms held and Si outermost. In rev-vdW-DF2 it had the lowest surface energy of 24 endings of 6 low-index faces that aren't polar, each in its smallest cell, at chemical potentials midway between those of the film's equilibria with its two neighbouring solids. In rev-vdW-DF2's tests of this slab with Cl, CO and an adatom, a finer k-mesh than the energies' moved an energy of adsorption by up to 0.009 eV (0.6%), a wider cell (where the site was the same) by 0.01 eV (0.7%), and more held layers by 0.06 eV (3.8%), where the percentages are of those energies' mean size.", "method": "Plane-wave PAW DFT in our DFT code. rev-vdW-DF2 made the structures and vibrations, from starts that learned potentials proposed, and r²SCAN+rVV10, optB88-vdW and RPBE are single points on those structures. optB88-vdW is close kin to rev-vdW-DF2, so their agreement shows little. RPBE has no dispersion, so it binds large fragments too weakly, to the slab and to each other. A star marks what is adsorbed. Energies are electronic, with no zero-point energy unless they say so. PET-MAD ran with D3 dispersion. The slab is Ta27Si60, with its lowest 45 atoms held, in a cell of 1.53 nm² by 25 Å, with a dipole correction. Its k-mesh is 2×2 shifted for structures and 3×3 shifted for energies, which are extrapolated from a Gaussian smearing of 0.2 eV. Each energy had a search for lower electronic states. rev-vdW-DF2's also tested for a magnet, and the other methods have spin only where it found one. In a bond or a structure the slab's atoms are marked (s) and the layer's (l), and z is from the slab's highest atom under the layer alone. Atoms count as bonded within 1.22 times the sum of their covalent radii plus 0.1 Å, and hollows of different stacking aren't told apart. Wavenumbers are with the slab held still, so by the reduced mass the stretch of a bond to one of its atoms is too low, by up to about half where that atom is much the lighter. The layer is held still too, so the stretch of a heavy atom's bond to one of its light atoms can be several times too low. The layer's copies are spectators, and whatever the equation names is added to them. Every structure has that same count, which stay whole on the slab but are arranged anew, and its energy is taken against the layer alone, as its own search arranged it, which needn't be the lowest way. What is added can squeeze the spectators into the rest of a small cell, which can cost more than on a wide face at this coverage. Only a metal atom that is added, bare or in a complex, may bond to spectators, and not if one of its ligands is their like. Any other bond to one counts as another species, and so as another step. Whether such a layer would form, or last at a process's temperature, isn't tested here.", "the_layer_alone_in_rev-vdW-DF2": {"copies_by_their_bonds": {"Cl to 1 Si and 1 Ta": 8, "Cl to 1 Si": 6}, "it_rebuilds_the_face": "It moves atoms of the slab by up to about 1.4 Å."}, "known_errors": ["Against 9 binding energies of H, O and small molecules on Ru, Rh and Ir, derived from measurements, the mean absolute error was 0.33 eV (29% of the mean size) in rev-vdW-DF2, 0.49 (43%) in r²SCAN+rVV10, 0.33 (29%) in optB88-vdW and 0.29 (25%) in RPBE. In rev-vdW-DF2, all of them were too strong. RPBE's error is mostly that of NH₃ and two alkanes, which it binds too weakly or not at all. In rev-vdW-DF2, 7 differences between them of over 0.2 eV (0.61 on average) were 25% off, and 100% had the right sign. So rev-vdW-DF2 missed our pass mark (0.2 eV and 25%, with differences under 50% off and 85% right in sign). Trends between faces are barely tested. No measured case had a halogen, a precursor or a large ligand, or was on Mo or a compound.", "That check is of clean faces. Among spectators only two values were checked, water's binding among O on Ru and CO's barrier to burning among O on Rh (with 0.44 of a layer, against the measured 0.5), and the mean absolute error was 0.18 eV (20% of the mean size) in rev-vdW-DF2, 0.33 (37%) in r²SCAN+rVV10, 0.18 (21%) in optB88-vdW and 0.27 (30%) in RPBE. These are too few for a pass.", "A lower arrangement may exist. A fragment that is no step's reactant has seldom had such a start.", "Of 161 random states and tops on covered faces, a search twice as long from another seed found one lower by over 0.1 eV for 29 (18%), by 1.12 eV at most, and only a higher one for 25. It found one for 1 of the 2 that had none.", "In 14 random cases with no spin in the narrower cells, VASP's r²SCAN+rVV10 gave the saddles' heights over their two ends within 0.008 eV of this program's on average (1.0% of their mean size), and 0.04 eV at worst."], "search": "The learned potential PET-MAD relaxed 118 starts, and then 96 changes to the lowest. Some were set aside, as a spectator rose out of contact with the slab (21 starts); one of the slab's atoms left its site (14 starts); it bonded to a spectator (11 starts); it broke up (2 starts); two spectators came within bonding distance (1 start). Another learned potential relaxed the lowest again. DFT relaxed 5 of the proposed structures.", "reaction": "2 HCl(g) + SiH4(g) → SiHCl2* + 2.5 H2(g)", "its_energy_eV": {"covered": {"rev-vdW-DF2": -1.0, "r²SCAN+rVV10": -0.96, "optB88-vdW": -1.04, "RPBE": 0.52, "range": "1.56 eV, 177% of their mean size (0.08 eV without RPBE)", "signs": "differ, but only by RPBE's"}, "clean": {"rev-vdW-DF2": -2.46, "r²SCAN+rVV10": -2.57, "optB88-vdW": -2.48, "RPBE": -1.51}}, "rise_from_the_clean_face_eV": {"rev-vdW-DF2": 1.46, "r²SCAN+rVV10": 1.61, "optB88-vdW": 1.44, "RPBE": 2.03, "range": "0.59 eV, 36% of their mean size (0.17 eV without RPBE)", "signs": "agree"}, "in_rev-vdW-DF2": {"bonded": "Si to 1 Si", "bonded_on_the_clean_face": "Si to 1 Si and 1 Ta; H to 1 Ta", "bonds_to_the_slab_Å": {"Si2–Si(s)": [2.39]}, "own_bonds_Å": {"Cl1–Si2": 2.07, "Si2–H3": 1.48, "Si2–Cl4": 2.06}, "bader_charge_e": 0.06, "bader_charges_e": {"Cl1": -0.73, "Si2": 2.12, "H3": -0.61, "Cl4": -0.72}, "work_function_eV": {"the_layer_alone": 5.46, "with_it": 5.46}, "wavenumbers_cm-1": "36 66 72 109 119 194 284 496 550 714 771 2202", "to_the_nearest_spectators_Å": ["H3–Cl(l) 2.93", "Si2–Cl(l) 3.31", "Si2–Cl(l) 3.47"], "structure_Å": "Cl1 0.00 0.00 2.83; Si2 -1.95 0.46 2.31; H3 -2.75 -0.77 2.51; Cl4 -2.67 1.89 3.60; Si(s) -2.10 1.28 0.07; Cl(l) -5.48 -1.32 1.60; Cl(l) -1.29 -2.18 0.42; Cl(l) -3.10 3.20 0.53"}, "doubts": ["Some of these results are doubtful; see the notes after them."], "notes_on_the_results": {"doubts": ["SiHCl2*, with the layer, moves an atom of the slab by about 1.55 Å, so it doesn't simply lie on the face as that was cut.", "In rev-vdW-DF2 4 of 5 starts of SiHCl2* didn't stay as they were. The lowest of those moved an atom of the surface by 2.3 Å, 0.55 eV below the given state, which may be short-lived.", "In rev-vdW-DF2 1 of 5 starts of SiHCl2* on the clean face didn't stay as they were. The lowest of those became SiCl* + Cl* + H*, 0.55 eV below the given state, which may be short-lived.", "The layer itself may not last. In rev-vdW-DF2 a structure of it in which one of the slab's atoms left its site lay 0.32 eV lower, and was set aside."]}, "run_times": ["a search for a fragment's layers with the learned potential PET-MAD (108 atoms): 3,490 s on 16 vCPUs (AMD EPYC).", "anneals by molecular dynamics, and relaxations with a learned potential, and not DFT (101 atoms): 125 s on one shared H100.", "relaxations with a learned potential, and not DFT, 2 runs (101 to 105 atoms): 1 to 2 s each on one shared H100.", "rev-vdW-DF2 relaxation of a slab in our DFT code, 10 runs (101 to 105 atoms): 120 to 568 s each on 16 vCPUs (AMD EPYC, Intel Xeon).", "rev-vdW-DF2 single point on a slab in our DFT code, with a search for lower electronic states, 3 runs (101 to 105 atoms): 53 to 414 s each on 16 vCPUs (AMD EPYC).", "a search for a fragment's poses with the learned potential PET-MAD (91 atoms): 529 s on 16 vCPUs (AMD EPYC).", "a search for a fragment's poses among spectators with the learned potential PET-MAD (105 atoms): 968 s on 16 vCPUs (AMD EPYC).", "r²SCAN+rVV10 single point on a slab in our DFT code, with a search for lower electronic states, 2 runs (101 to 105 atoms): 180 to 291 s each on 16 vCPUs (AMD EPYC).", "optB88-vdW single point on a slab in our DFT code, with a search for lower electronic states, 2 runs (101 to 105 atoms): 92 to 100 s each on 16 vCPUs (AMD EPYC).", "RPBE single point on a slab in our DFT code, with a search for lower electronic states, 2 runs (101 to 105 atoms): 56 to 62 s each on 16 vCPUs (AMD EPYC).", "rev-vdW-DF2 force constants of an adsorbate by finite differences in our DFT code (105 atoms): 727 s on 16 vCPUs (AMD EPYC)."]}